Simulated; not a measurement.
{"formula": "NaTlSn2I6", "space_group": "R3", "property": "Bader charges", "method": {"name": "r²SCAN+rVV10, with Bader's analysis of the density", "program": "our DFT code", "known_error": "In our tests on over 100 crystals, our DFT code's and VASP's mean charges of an element differed by 0.01 e in the median, and by about 0.3 e at most, in perchlorates, where our DFT code's match a calculation with all the electrons."}, "notes": ["A Bader charge is not an oxidation state: in a salt it's usually smaller, and in an alloy it also counts how the atoms share the space.", "Our own script averages the atoms' charges, and gives any maximum of the density on a bond between two like atoms of a non-metal or metalloid to those atoms.", "The values leave out spin–orbit coupling.", "The remaining notes are on the crystal's structure and ground state.", "Without spin–orbit coupling, the gap in r²SCAN+rVV10 of a halide of Tl or Pb is typically about 10% too narrow.", "With spin–orbit coupling a gap in r²SCAN+rVV10 is usually too narrow, so it needn't be nearer the real one than the gap without."], "values": {"mean_charges_e": {"Na": 0.87, "Tl": 0.61, "Sn": 0.99, "I": -0.57}, "mean_basin_volumes_Å3": {"Na": 10.5, "Tl": 33.7, "Sn": 25.2, "I": 52.2}}, "structure": {"cell": {"a": 8.088, "c": 21.996}, "sites": [["Na", "3a", 0, 0, 0], ["Tl", "3a", 0, 0, 0.4926], ["Sn", "3a", 0, 0, 0.1909], ["Sn", "3a", 0, 0, 0.6853], ["I", "9b", 0.0155, 0.3331, 0.266], ["I", "9b", 0.0552, 0.7139, 0.7626]], "relaxed_in": "r²SCAN+rVV10", "starting_structure": "a calculated one from the Alexandria database"}, "ground_state": {"method": "r²SCAN+rVV10", "program": "our DFT code", "energy_above_hull_meV_per_atom": 45, "magnetic_order": "none"}, "run_times": {"this_property": ["Our DFT code, r²SCAN+rVV10 single point with Bader charges (10 atoms, 100 k-points): 70 s on 4 vCPUs (Intel Xeon)."]}}